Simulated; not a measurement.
{"formula": "TlBeGaBr4", "space_group": "P2_1/m", "property": "electric field gradients and quadrupole couplings", "method": {"name": "r²SCAN+rVV10", "program": "dft", "known_error": "In our tests on 74 crystals, 83 quadrupole couplings of various elements lay typically 10% from the measured ones, and within 25% four times in five, though small ones can be far off."}, "notes": ["The gradients are for atoms at rest. Vzz is the tensor's principal value of largest size. A coupling is the size of eQVzz/h, for the isotope's tabulated quadrupole moment Q (Stone, IAEA, INDC(NDS)-0833, 2021). A site's number counts its element's sites in the structure's order.", "Spin–orbit coupling is left out, which can move the gradients at and beside Tl. In our tests it moved some heavy elements' by next to nothing, and Bi's in Bi₂Se₃ by over half.", "We haven't compared a gradient at Tl with measurement, so the known error doesn't cover it.", "The remaining notes are on the crystal's structure and ground state.", "Without spin–orbit coupling, the gap in r²SCAN+rVV10 of a halide of Tl or Pb is typically about 10% too narrow.", "With spin–orbit coupling a gap in r²SCAN+rVV10 is usually too narrow, so it needn't be nearer the real one than the gap without."], "caution": "Some of these results are doubtful; see the notes after them.", "structure": {"cell": {"a": 6.503, "b": 7.036, "c": 9.284, "beta": 110.73}, "sites": [["Tl", "2e", 0.1938, 0.25, 0.4099], ["Be", "2e", 0.6862, 0.25, 0.7867], ["Ga", "2e", 0.2827, 0.25, 0.964], ["Br", "2e", 0.8701, 0.25, 0.037], ["Br", "2e", 0.9154, 0.25, 0.6622], ["Br", "4f", 0.5228, 0.5001, 0.275]], "relaxed_in": "r²SCAN+rVV10", "starting_structure": "a calculated one from the Alexandria database"}, "values": {"sites": {"Tl": {"Vzz_1e21_V_per_m2": 2.8, "asymmetry": 0.98}, "Be": {"Vzz_1e21_V_per_m2": 0.061, "asymmetry": 0.63, "isotope": "9Be", "quadrupole_coupling_size_MHz": 0.077, "highest_NQR_line_MHz": 0.041}, "Ga": {"Vzz_1e21_V_per_m2": 2.94, "asymmetry": 0.45, "isotope": "69Ga", "quadrupole_coupling_size_MHz": 12.1, "highest_NQR_line_MHz": 6.27}, "Br1": {"Vzz_1e21_V_per_m2": 15.7, "asymmetry": 0.62, "Vzz_axis": "towards a neighbouring Be", "isotope": "79Br", "quadrupole_coupling_size_MHz": 117, "highest_NQR_line_MHz": 62.3}, "Br2": {"Vzz_1e21_V_per_m2": 15.3, "asymmetry": 0.24, "Vzz_axis": "towards a neighbouring Be", "isotope": "79Br", "quadrupole_coupling_size_MHz": 114, "highest_NQR_line_MHz": 57.6}, "Br3": {"Vzz_1e21_V_per_m2": 12.1, "asymmetry": 0.17, "Vzz_axis": "towards a neighbouring Be", "isotope": "79Br", "quadrupole_coupling_size_MHz": 90.7, "highest_NQR_line_MHz": 45.6}}}, "ground_state": {"method": "r²SCAN+rVV10", "program": "dft", "energy_above_hull_meV_per_atom": 44, "magnetic_order": "none"}, "notes_on_the_results": {"notes": ["By Löwdin's projections, Br1's p orbital along the axis of Vzz holds 1.64 electrons, and the two across it 1.82 each on average; Br2's p orbital along the axis of Vzz holds 1.65 electrons, and the two across it 1.82 each on average; Br3's p orbital along the axis of Vzz holds 1.67 electrons, and the two across it 1.80 each on average. These counts move charge from anions to cations, so they compare only between sites with like neighbours, and to about 0.03 electron. In our tests an imbalance of under 0.2 electron followed the gradient poorly.", "Where the asymmetry is near 1, Vzz's sign and axis say little."]}, "run_times": {"this_property": ["r²SCAN+rVV10 single point with electric field gradients (14 atoms, 96 k-points): 12 s on 16 vCPUs (Intel Xeon).", "r²SCAN+rVV10 single point (14 atoms, 96 k-points): 9 s on 16 vCPUs (Intel Xeon).", "Together these used 5.6 vCPU-minutes."]}}